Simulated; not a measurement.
{"formula": "La3In2Ga3O12", "space_group": "Ia-3d", "property": "band gap under pressure", "method": {"name": "r²SCAN, from cells of slightly less and more volume with the shape and atoms relaxed, at 0 K", "program": "dft", "known_error": "In our tests of r²SCAN on nine mostly stiff crystals without moments, the gap's dE/d ln V was on average 1.0 eV from the measured one and its dE/dP 7 meV per GPa, though a soft crystal's error per GPa can be many times that."}, "notes": ["The remaining notes are on the crystal's structure and ground state.", "The gap in r²SCAN is typically 20 to 30% too narrow, by our tests."], "values": {"gap_slope_with_pressure_meV_per_GPa": 33.0, "gap_slope_with_log_volume_eV": -4.93, "least_direct_gap_slope_with_log_volume_eV": -4.93, "hydrostatic_bulk_modulus_GPa": 149}, "structure": {"cell": {"a": 12.964}, "sites": [["La", "24c", 0.125, 0, 0.25], ["In", "16a", 0, 0, 0], ["Ga", "24d", 0.375, 0, 0.25], ["O", "96h", 0.0319, 0.0552, 0.6552]], "relaxed_in": "r²SCAN", "starting_structure": "a calculated one from the Materials Project"}, "ground_state": {"method": "r²SCAN", "program": "dft", "energy_above_hull_meV_per_atom": 0, "band_gap_eV": 3.48, "magnetic_order": "none"}, "notes_on_the_results": {"notes": ["With 2% less and more volume (steps of 0.02 in ln V), and the shape and atoms relaxed, the pressure changes by +3.13 and −2.84 GPa, which is a bulk modulus of 149 GPa.", "The r²SCAN gap changes by +98 meV when squeezed and by −99 meV when stretched, so dE/d ln V is −4.93 eV and dE/dP is 33.0 meV per GPa.", "The gap stays direct, so the least direct gap has nearly the same slope."]}, "run_times": {"this_property": ["r²SCAN relaxation in a fixed cell, 3 runs (80 atoms, 32 k-points): from 36 s (1 step) to 56 s (4 steps) on 16 vCPUs (Intel Xeon), summing to 2.4 min.", "r²SCAN single point with band energies, 3 runs (80 atoms, 2×2×2 k-mesh, bands at 16 k-points): 35 to 40 s each on 16 vCPUs, summing to 1.9 min.", "Together these used 69 vCPU-minutes."]}}